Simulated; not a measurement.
{"formula": "ZnGa2SiAs4", "space_group": "I-42m", "property": "point defect", "of": {"defect": "Pm on Zn's site"}, "method": {"name": "r²SCAN supercell at one k-point, searched from several starting structures in PBEsol, corrected for its size, and set against HSE06's band edges, with the 4f electrons of Pm held in the core, as many as Pm³⁺ has", "program": "VASP 6.6.1, with our DFT code for the band edges and the permittivity, and pydefect 0.10.1 for the correction", "known_error": "This sort of defect wasn't checked systematically, but donors' levels deeper than 0.1 eV were 0.4 eV from measured ones on average, and anion vacancies' 0.6 eV; any level at which the 4f shell of Pm gains or loses an electron is missing, and so is any charge that needs one; formation energies were 0.5 eV off for Schottky and Frenkel pairs, nearly all in halides, and a like calculation of neutral oxygen vacancies was 0.8 eV off."}, "notes": ["The 4f electrons of Pm are held in the core, so any band edge, level or trapping that they would bring is left out.", "Only the nearest neighbours are listed, so longer bonds may be left out.", "The remaining notes are on the crystal's structure and ground state.", "The gap in r²SCAN is typically 20 to 30% too narrow, by our tests."], "values": {"host_band_gap_eV": 1.68, "stable_charges": [1, 0], "transition_levels": [{"charges": "+1/0", "above_valence_band_eV": 1.62, "below_conduction_band_eV": 0.06}], "formation_energy_with_fermi_level_at_valence_band_top_eV": {"+1": 1.93, "0": 3.55, "-1": 5.38, "-2": 7.07, "-3": 9.12}, "formation_energy_with_fermi_level_in_mid_gap_eV": 2.77, "growth_for_these_energies": {"favours_the_defect": "most", "chemical_potentials_from_elements_at_0_K_eV": {"Pm": -3.51, "Zn": -0.78}, "in_equilibrium_with": ["solid GaAs from the Materials Project", "solid PmAs (structure by analogy)", "solid SiAs (structure by analogy)"]}, "unpaired_electrons_outside_4f_shells": {"+1": 0, "0": 1}}, "structure": {"cell": {"a": 5.637, "c": 11.126}, "sites": [["Zn", "2a", 0, 0, 0], ["Ga", "4d", 0, 0.5, 0.25], ["Si", "2b", 0, 0, 0.5], ["As", "8i", 0.2435, 0.2435, 0.3781]], "relaxed_in": "r²SCAN", "starting_structure": "a calculated one from the Alexandria database"}, "ground_state": {"method": "r²SCAN", "program": "our DFT code", "energy_above_hull_meV_per_atom": 1, "magnetic_order": "none"}, "notes_on_the_results": {"notes": ["Charges from +1 to −3 were calculated, in a supercell of 48 atoms whose images lie 10.5 Å apart. There, at one mean-value k-point, away from Γ, VASP relaxed 17 defect structures with PBEsol, and then, with r²SCAN, the best at each charge that the defect held. A relaxation stops, often at its first step in the second functional, once it is predicted to gain under 4 meV more in the first or 8 meV in the second, and that gain is counted. One that runs out of steps may have up to 50 meV left. The size correction (after Kumagai and Oba) uses a static permittivity of 13.1.", "Aligned by the mean electrostatic potential, HSE06's valence-band top lies 0.19 eV below r²SCAN's, and its conduction-band bottom 0.22 eV above r²SCAN's, whose gap is 1.27 eV with the supercell's settings. Unless it is said below, a deep level stays put while those edges move, so its depth changes by that edge's shift.", "No negative state was found to be stable in the gap (though the crossing (0/−1) lies only 0.15 eV inside the conduction band).", "At a charge of +1, it has 4 As at 2.79 Å, where Zn had 4 As at 2.45 Å. At a charge of 0, with one unpaired electron and 54% of the atoms' spin on one Pm, it has 4 As at 2.79 Å, where Zn had 4 As at 2.45 Å, and lies 0.5 Å off the site.", "At a charge of −1 it or the atoms near it can rearrange, but the best such structure that was found misses being stable by 0.15 eV where it comes nearest: it has 4 As at 2.80 to 2.99 Å and 2 Ga at 3.15 Å, where Zn had 4 As at 2.45 Å, and lies 1.1 Å off the site, and one As atom has moved 1.3 Å away from the defect's site."]}, "run_times": {"this_property": ["Our DFT code, r²SCAN single point (8 atoms, 75 k-points): 11 s on 4 vCPUs (AMD EPYC).", "Our DFT code, HSE06 single point with band energies (8 atoms, 5×5×5 k-mesh, bands at 3 k-points): 82 s on 16 vCPUs (AMD EPYC).", "Our DFT code, r²SCAN single point with band energies (8 atoms, 5×5×5 k-mesh, bands at 4 k-points): 11 s on 4 vCPUs (AMD EPYC).", "Our DFT code, r²SCAN DFPT Γ-point phonons, permittivity and Born charges with their ground state (8 atoms, 147 k-points, 8×8×8 k-mesh for the density and further k-points of its own for the field's response): 42 s on 16 vCPUs (AMD EPYC).", "pydefect, finite-size charge corrections, 18 runs: 2 to 6 s each on 4 vCPUs (AMD EPYC), summing to 58 s.", "Its runs, timed or not, include those on the perfect crystal, and any on an element, but not those behind its hull of competing phases."]}}